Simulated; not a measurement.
{"formula": "NiPdZnIn", "space_group": "F-43m", "property": "optical response and colour of a metal", "method": {"name": "r²SCAN", "program": "dft", "known_error": "In our tests on 21 metals, its reflectance near 633 nm missed the measured one by 4 percentage points in the median, but by 19 to 28 in copper, TiN and AuAl₂, and in an earlier test by 38 in VN."}, "notes": ["The spectrum is that of independent particles, without local fields or spin–orbit coupling. The free electrons' damping isn't calculated, but taken as 0.1 eV. The transitions between bands are smeared by 0.1 eV, and their lifetimes, which would smooth peaks and dips, are left out.", "A reflectance is a flat surface's at normal incidence, and the colour is that of its mirror reflection in daylight. They and ε are means over polarisations. The film is free-standing and has that mean ε, and the sunlight is AM1.5G. The sphere is far smaller than the wavelength, and a value for a range is a mean over photon energy. The dip is the lowest clear local minimum from 390 to 750 nm, and its place is only rough.", "The lowest plasmon is taken as the first energy at which ε₁ rises through zero with an ε₂ under 2, or under 5 if that zero is sharp. The strongest peak of energy loss can lie far higher. Over 8 eV ε₁ often grazes zero, so the plasmon can be many eV wide, and another zero could have counted. Its energy hasn't been tested against measurement."], "structure": {"cell": {"a": 6.168}, "sites": [["Ni", "4a", 0, 0, 0], ["Pd", "4b", 0.5, 0.5, 0.5], ["Zn", "4c", 0.25, 0.25, 0.25], ["In", "4d", 0.75, 0.75, 0.75]], "relaxed_in": "r²SCAN", "starting_structure": "a calculated one from the Open Quantum Materials Database"}, "values": {"unscreened_plasma_energy_of_free_electrons_eV": 7.33, "lowest_plasmon_eV": 12.56, "interband_onset_eV": null, "reflectance_percent": {"450 nm": 45, "550 nm": 49, "633 nm": 43, "650 nm": 46}, "permittivity_at_633_nm": {"ε1": -1.1, "ε2": 9.1}, "dip_in_reflectance": {"wavelength_nm": 620, "reflectance_percent": 43}, "interband_ε2": {"0.5 eV": 7.8, "0.75 eV": 3.1, "1 eV": 3.5, "1.25 eV": 6.4, "1.5 eV": 8.9, "2 eV": 9.3, "3 eV": 8.2, "5 eV": 11}, "plasmonic_quality_−ε1/ε2_at_633_nm": 0.12, "colour_CIELAB": {"L*": 75, "a*": -7, "b*": 3, "C*": 7}, "sunlight_absorbed_by_an_opaque_piece_percent": 34, "daylight_through_a_10_nm_film_percent": 35, "absorption_of_a_small_sphere_in_water_um2_per_um3": {"400 to 700 nm": 26, "700 to 1350 nm": 6.8}, "mean_interband_ε2_from_800_to_2500_nm": 5.3}, "ground_state": {"method": "r²SCAN", "program": "dft", "energy_above_hull_meV_per_atom": 96, "magnetic_order": "none"}, "notes_on_the_results": {"notes": ["The mean ε₁ first rises through zero at 2.98 eV, but with an ε₂ of 8.3 that is too damped to count as a plasmon. The lowest zero that is sharp, or has little loss, is the plasmon at 12.56 eV.", "Up to 8 eV, the mean ε₂ of the transitions between bands has local peaks of 13 at 2.3 eV, 11 at 5.0 eV and 6.3 at 7.2 eV. It is already over 1 at 0.3 eV, the lowest energy that is looked at, so no onset is given. A clear window, in which it stays under 1 just above the plasmon, is looked for only where the plasmon lies under 5 eV.", "Between 0.5 and 5 eV, a small sphere of it in water absorbs with its most prominent peak at 4.20 eV, where its cross-section for each volume is 46 μm² per μm³ and ε is 0.92 + 6.9i. The sphere's plasmon needs ε₁ near −3.5 and a small ε₂."]}, "run_times": {"this_property": ["r²SCAN single point with independent-particle optics (4 atoms, 1,024 k-points, 61 bands, k·p interpolation between the k-points): 52 s on 4 vCPUs (Intel Xeon)."]}}